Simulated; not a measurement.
{"series": "recombinative desorption, as the face changes (reaction: I* + H* → HI(g); crystal: Si; cover of the other sites: none)", "what_changes": "the face", "about": "These values are gathered from the members' own records, and the series may have further members that aren't given here. A pair of members is compared in the methods that have both. The methods disagree on it if two put it in opposite orders, each by more than any stated margin, and it's otherwise too close to tell if one is within that margin. Signs are counted likewise. A percentage is null where the mean size is within the margin. Agreement between methods doesn't show that they're right.", "quantities": [{"quantity": "the largest rise on the whole way from the reactants to the products, any desorption included, in eV", "methods_and_checks": ["Plane-wave PAW DFT on slabs in the DFT code, with no zero-point terms. A learned potential proposed the structures, r²SCAN+rVV10 converged them, and any other method is a single point on those. This sort of step missed our check against measurements. Against 6 measured barriers to the desorption of H₂ from Si, Ge and diamond, and of HCl and HBr from Ge, with zero-point terms added and the lowest of our mechanisms for each, r²SCAN+rVV10 was off by 0.33 eV on average (15% of their mean size), and too high in 4. On the same structures the error was 0.34 eV (15%) in HSE06-D3(BJ), 0.43 eV (19%) in rev-vdW-DF2, 0.49 eV (21%) in RPBE. Of 8 differences over 0.3 eV between those cases, r²SCAN+rVV10 had the right sign in 8, and was off by 0.63 eV (39%) on average. Most of the references rest on desorption peaks with an assumed prefactor, and are uncertain by about 15%. The largest misses, on diamond, are each for one mechanism. RPBE has no dispersion term, so can put a state that dispersion binds, as it does a large adsorbed molecule, far too high. The methods' agreement is therefore also counted without it."], "members": [{"member": "(001)-2×1, at the two atoms of one dimer (Si–I and Si–H)", "note": "No saddle was found.", "r²SCAN+rVV10": 3.04, "HSE06-D3(BJ)": 3.09, "rev-vdW-DF2": 2.77, "RPBE": 2.35}, {"member": "(111)-2×2 with adatoms, at an adatom and the nearest rest atom (Si–I and Si–H)", "note": "No saddle was found.", "r²SCAN+rVV10": 2.73, "HSE06-D3(BJ)": 2.86, "rev-vdW-DF2": 2.47, "RPBE": 2.26}], "agreement": {"margin": 0.03, "all methods but RPBE": {"on_each_member's_sign": {"agree": 2, "disagree": 0}, "on_each_pair's_order": {"agree": 1, "disagree": 0}}, "all methods": {"on_each_member's_sign": {"agree": 2, "disagree": 0}, "on_each_pair's_order": {"agree": 1, "disagree": 0}}, "HSE06-D3(BJ) against r²SCAN+rVV10": {"on_each_member's_sign": {"agree": 2, "disagree": 0}, "on_each_pair's_order": {"agree": 1, "disagree": 0}, "mean_difference": 0.09, "mean_absolute_difference_as_percent_of_the_mean_size": 3.1, "mean_absolute_difference_in_changes_between_members_as_percent_of_their_mean_size": 25.8}, "rev-vdW-DF2 against r²SCAN+rVV10": {"on_each_member's_sign": {"agree": 2, "disagree": 0}, "on_each_pair's_order": {"agree": 1, "disagree": 0}, "mean_difference": -0.265, "mean_absolute_difference_as_percent_of_the_mean_size": 9.2, "mean_absolute_difference_in_changes_between_members_as_percent_of_their_mean_size": 3.2}, "RPBE against r²SCAN+rVV10": {"on_each_member's_sign": {"agree": 2, "disagree": 0}, "on_each_pair's_order": {"agree": 1, "disagree": 0}, "mean_difference": -0.58, "mean_absolute_difference_as_percent_of_the_mean_size": 20.1, "mean_absolute_difference_in_changes_between_members_as_percent_of_their_mean_size": 71.0}}}, {"quantity": "the reaction energy, in eV", "methods_and_checks": ["Plane-wave PAW DFT on slabs in the DFT code, with no zero-point terms. A learned potential proposed the structures, r²SCAN+rVV10 converged them, and any other method is a single point on those. This sort of step missed our check against measurements. Against 6 measured barriers to the desorption of H₂ from Si, Ge and diamond, and of HCl and HBr from Ge, with zero-point terms added and the lowest of our mechanisms for each, r²SCAN+rVV10 was off by 0.33 eV on average (15% of their mean size), and too high in 4. On the same structures the error was 0.34 eV (15%) in HSE06-D3(BJ), 0.43 eV (19%) in rev-vdW-DF2, 0.49 eV (21%) in RPBE. Of 8 differences over 0.3 eV between those cases, r²SCAN+rVV10 had the right sign in 8, and was off by 0.63 eV (39%) on average. Most of the references rest on desorption peaks with an assumed prefactor, and are uncertain by about 15%. The largest misses, on diamond, are each for one mechanism. RPBE has no dispersion term, so can put a state that dispersion binds, as it does a large adsorbed molecule, far too high. The methods' agreement is therefore also counted without it."], "members": [{"member": "(001)-2×1, at the two atoms of one dimer (Si–I and Si–H)", "r²SCAN+rVV10": 3.04, "HSE06-D3(BJ)": 3.09, "rev-vdW-DF2": 2.77, "RPBE": 2.35}, {"member": "(111)-2×2 with adatoms, at an adatom and the nearest rest atom (Si–I and Si–H)", "r²SCAN+rVV10": 2.73, "HSE06-D3(BJ)": 2.86, "rev-vdW-DF2": 2.47, "RPBE": 2.26}], "agreement": {"margin": 0.03, "all methods but RPBE": {"on_each_member's_sign": {"agree": 2, "disagree": 0}, "on_each_pair's_order": {"agree": 1, "disagree": 0}}, "all methods": {"on_each_member's_sign": {"agree": 2, "disagree": 0}, "on_each_pair's_order": {"agree": 1, "disagree": 0}}, "HSE06-D3(BJ) against r²SCAN+rVV10": {"on_each_member's_sign": {"agree": 2, "disagree": 0}, "on_each_pair's_order": {"agree": 1, "disagree": 0}, "mean_difference": 0.09, "mean_absolute_difference_as_percent_of_the_mean_size": 3.1, "mean_absolute_difference_in_changes_between_members_as_percent_of_their_mean_size": 25.8}, "rev-vdW-DF2 against r²SCAN+rVV10": {"on_each_member's_sign": {"agree": 2, "disagree": 0}, "on_each_pair's_order": {"agree": 1, "disagree": 0}, "mean_difference": -0.265, "mean_absolute_difference_as_percent_of_the_mean_size": 9.2, "mean_absolute_difference_in_changes_between_members_as_percent_of_their_mean_size": 3.2}, "RPBE against r²SCAN+rVV10": {"on_each_member's_sign": {"agree": 2, "disagree": 0}, "on_each_pair's_order": {"agree": 1, "disagree": 0}, "mean_difference": -0.58, "mean_absolute_difference_as_percent_of_the_mean_size": 20.1, "mean_absolute_difference_in_changes_between_members_as_percent_of_their_mean_size": 71.0}}}]}